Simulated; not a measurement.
{"subject": "GaAlAs₂ with Be on 6.25% of the Al sites (6.8×10²⁰ cm⁻³)", "series": ["Dopants on 6.25% of the Al sites of GaAlAs₂ (6.8×10²⁰ cm⁻³)", "Be on Al in GaAlAs₂"], "host": {"name": "GaAlAs₂", "space_group": "P-4m2", "conventional_vectors_ang": {"a": [0.0, -4.014, 0.0], "b": [4.014, 0.0, 0.0], "c": [0.0, 0.0, 5.669]}, "about": "Its lattice was relaxed beforehand in our DFT code, with r²SCAN. It's an ordered model of an alloy whose real crystals are usually disordered.", "conduction_edge_at": "R", "valence_edge_at": "Γ"}, "cell": {"about": "One neutral dopant in a periodic cell with the undoped lattice, so the dopants form an ordered array, all of them substitutional, with no pairs, clusters or compensating defects. It doesn't show whether so much can be dissolved, or how much of it would be active in a real sample. In particular, one neutral dopant can't form a negative DX centre by taking another's electron.", "formula": "Ga16Al15As32Be", "nearest_dopants_apart_ang": 11.4, "vectors_ang": [[8.028, 8.028, 0.0], [-8.028, 8.028, 0.0], [0.0, 8.028, 11.338]]}, "structure": {"method": "r²SCAN in VASP 6.6.1 (our patched build), on a k-mesh of 3×3×3, through Γ, with our own optimiser. PBEsol first relaxed 6 starts with no symmetry in a cell of 64 atoms: the dopant on its site, with its neighbours moved out or in, with a bond broken in either of two ways, and shaken. r²SCAN then relaxed the lowest few there, each with the symmetry that it nearly had, and the best once more with no symmetry and a bond stretched. A form with less symmetry is taken only if it's lower by about 0.03 eV. In r²SCAN, a dopant whose valence differs from the replaced atom's began with a moment, and unless one is given lost it, or was lower without it. A hybrid's own relaxation, which wasn't run, might trap a carrier that this leaves free.", "site": "Al site, beside 4 As", "point_group": "-42m", "keeps_the_site's_symmetry": true, "dopant's_move_ang": 0.0, "bonds_ang": ["As 2.301", "As 2.301", "As 2.301", "As 2.301"], "the_replaced_atom's_bonds_ang": ["As 2.454", "As 2.454", "As 2.454", "As 2.454"], "atoms_near_the_dopant_ang": ["Be 0.000 0.000 0.000", "As -1.884 0.000 -1.320", "As 0.000 -1.884 1.320", "As 0.000 1.884 1.320", "As 1.884 0.000 -1.320", "Ga -1.997 -1.962 -2.794", "Ga -1.962 1.997 2.794", "Ga 1.962 -1.997 2.794", "Ga -1.997 1.962 -2.794", "Ga 1.997 -1.962 -2.794", "Ga 1.962 1.997 2.794", "Ga 1.997 1.962 -2.794", "Ga -1.962 -1.997 2.794", "Al 0.000 3.966 0.020", "Al 3.966 0.000 -0.020", "Al -3.966 0.000 -0.020", "Al 0.000 -3.966 0.020"]}, "lattice_strain": {"method": "r²SCAN in VASP 6.6.1 (our patched build): the doped cell's stress, less the undoped cell's and corrected for the plane waves' cutoff and the forces left on its atoms, over the host's stiffness. This is the strain that would free the cell, to first order, averaged over the dopant's orientations. It includes the free carriers' own effect. The bands below are at the undoped lattice, and the gap's further change is the undoped host's under this strain, in r²SCAN.", "known_error": "Against measured lattices, for 17 dopants in Si, Ge, diamond, GaAs, GaSb and two oxides, the median error in the strain over the dopants' density was 0.25 Å³, or 9%, with every sign right, which passed our check. In those oxides, Nb's in SrTiO₃ was 1% too large, and Sn's in In₂O₃ 37% too small. It has no layered host.", "mean_linear_strain_percent": -0.272, "by_axis_percent": {"across c": -0.281, "along c": -0.256}, "linear_strain_over_the_dopants'_density_ang3": -3.98, "gap's_further_change_eV": 0.026}, "bands": {"method": "Each method is a self-consistent run in VASP 6.6.1 (our patched build) on the structure above, with a Gaussian smearing of 0.08 eV and no spin–orbit coupling. Our own script unfolds its orbitals by projecting them on the host's Bloch states. A doped cell's band edge is where most of the weight of the host's edge state has gone, so the dopant's own states may lie in the gap beyond it. Where the dopant splits degenerate states, an edge or valley is the mean of those that fold onto one k-point of the cell. Changes are from the same cell with no dopant, and an edge's own shift is against the mean potential at the cores of the host's atoms beyond the dopant's neighbours. A share on an atom is that of the weight within all the atoms' spheres. Carriers count as free where over half of their orbital (or 35%, if that gives a whole number of them) lies on the host's few states nearest the edge, or nearly all on its nearest dozen, and the edge itself holds some. Two filled orbitals that share one such state evenly count as one. The plane waves reach 430 eV, with the PAW files Al_GW, As_GW, Be_GW and Ga_d_GW. The undoped host's Fermi surface for that many carriers comes from fine k-meshes of its primitive cell, in the same method, at 0 K, and gives the rigid bands' values. The unfolded band's shift and slope at 4 pairs of k-points then give the values with the dopant, and those with the same carriers in a uniform background in its place. Those points lie away from the array's Bragg planes, on HSE06's surface for the nearest of 0.5, 1, 2 or 3 carriers in the cell. An ordered array also slows an orbital just by mixing in the host's states that it folds nearby, as a random alloy wouldn't. So the slope is divided by that which the same mixture of up to 14 of the nearest would have in the rigid bands. The Fermi level and the edges keep the array's repulsion between those states, except among nearly level ones, whose mean is taken. The optical mass is ne²/ε₀ωp², with ωp unscreened, so a measured plasma edge lies lower by about √ε∞. It has no enhancement by phonons. None of these functionals has the carriers' dynamical screening, which narrows a real doped crystal's gap, and only the hybrid has part of their exchange. The absorption edge is the lowest vertical transition that the carriers don't block, whether or not it's allowed, with no excitons or band tails. The band that holds no carriers is taken to shift as its edge does. The array folds host states near the valence edge onto each other, and the dopant's self-consistent potential mixes them. The scattering potential is the root-mean-square matrix element between those that first become nearly level, about 0.21 eV from the edge and 0.55 Å⁻¹ apart, times the cell's volume. Where a second band is nearly level at the same wavevector, the mean includes the element with it too, which may be zero by symmetry. In the Born approximation the rate of scattering between them goes as its square. It isn't a mobility, and says nothing of scattering between other states. It's left out where the dopant mixes them strongly with further levels.", "known_error": "The masses missed our check against measured plasma energies: for 10 pairs of host and dopant, HSE06's median error was 32%, and the meta-GGAs' 19 to 34%. In HSE06, Mo in In₂O₃ got no mass, and counts as a miss. P in Ge was within 1%, Sn in In₂O₃ about 10% too light, C in GaAs 45% too heavy, and Nb in SrTiO₃ 65% too light. Two labs' masses for Al in ZnO themselves differ by a factor of 1.8. The rise of the absorption edge, or of the Fermi level over the valence edge, missed our check: for 10 donors in oxides and GaN, HSE06's was always above the measured one, by a median of 0.24 eV, or 82%, and the meta-GGAs' by 0.23 to 0.29 eV. It had the right order in 39 of the 41 pairs of one lab's samples that differ by over 0.05 eV. The gap's narrowing by carriers missed our check: for Si in β-Ga₂O₃ and Zn in GaAs, HSE06 gave only about 12% of that inferred from measurements, and the meta-GGAs about 5%. In our tests on F in ZnO and Al in Si, a cutoff of 620 eV with finer grids moved the meta-GGAs' change of gap, Fermi level and mass by at most 1%. For Al in 54 atoms of Si, a finer k-mesh moved HSE06's by 3%, 1% and under 1%. The array's shape matters. For 147 dopants in two shapes of cell, scaled to one concentration, r²SCAN's change of gap differed by a median of 0.012 eV (28% of it), and for one in ten by over 0.04 eV, or more than its own size. Between two shapes of cell, for 120 donors and acceptors in r²SCAN, the dopant's effect on the Fermi level differed by a median of 0.006 eV (2% of its depth), and for one in ten by over 0.04 eV (9%). Its effect on the mass differed by under 4% of the mass for nine in ten.", "HSE06, a screened hybrid": {"k_mesh": "2×2×2, shifted off Γ", "spin": "It was run without spin.", "outcome": "Each dopant gives 1 free hole to the host's valence band, or 6.8×10²⁰ cm⁻³.", "undoped_gap_eV": 1.825, "gap_change_eV": -0.064, "conduction_edge": {"shift_eV": 0.04, "weight_kept_percent": 100, "on_the_dopant_percent": 0.3}, "valence_edge": {"shift_eV": 0.104, "weight_kept_percent": 99, "on_the_dopant_percent": 0.7}, "next_valleys": [{"band": "conduction", "at": "Γ", "from_the_edge_when_undoped_eV": 0.051, "change_eV": 0.006}, {"band": "conduction", "at": "0.94 of the way from Γ to M", "from_the_edge_when_undoped_eV": 0.254, "change_eV": 0.014}], "free_holes": {"with_the_dopant": {"fermi_level_below_the_valence_edge_eV": 0.202, "fermi_level_below_the_conduction_edge_eV": 1.963, "optical_mass_in_electron_masses": 0.463, "unscreened_plasma_energy_eV": 1.43}, "undoped_in_a_uniform_background": {"gap_change_eV": -0.014, "fermi_level_below_the_valence_edge_eV": 0.2, "absorption_edge's_rise_eV": 0.237, "optical_mass_in_electron_masses": 0.463, "unscreened_plasma_energy_eV": 1.43}, "undoped_with_rigid_bands": {"fermi_level_below_the_valence_edge_eV": 0.188, "absorption_edge's_rise_eV": 0.244, "optical_mass_in_electron_masses": 0.465, "optical_mass_by_axis": {"across c": 0.466, "along c": 0.463}, "unscreened_plasma_energy_eV": 1.42, "states_at_the_fermi_level_per_eV_cm3": 5.7e+21}}, "band_at_the_fermi_surface": {"slope_over_the_undoped_band's": 1.0, "at_each_pair_of_k_points": [1.01, 1.01, 1.01, 0.99], "with_only_the_seven_nearest_put_down_to_the_array": 1.0, "with_the_array's_own_slowing": 0.99, "weight_kept_percent": 98, "on_the_dopant_percent": 0.9, "mostly_in_its_shell": "p", "on_the_replaced_atom_when_undoped_percent": 0.5}, "scattering_potential_for_holes_eV_ang3": 12.0, "notes": ["It's given no absorption edge with the dopant, since the conduction band wasn't followed at that transition's k-point."]}, "r²SCAN, a meta-GGA": {"k_mesh": "5×5×5, through Γ", "spin": "It was run without spin.", "outcome": "Each dopant gives 1 free hole to the host's valence band, or 6.8×10²⁰ cm⁻³.", "undoped_gap_eV": 1.448, "gap_change_eV": -0.034, "conduction_edge": {"shift_eV": 0.04, "weight_kept_percent": 100, "on_the_dopant_percent": 0.3}, "valence_edge": {"shift_eV": 0.074, "weight_kept_percent": 99, "on_the_dopant_percent": 0.7}, "next_valleys": [{"band": "conduction", "at": "Γ", "from_the_edge_when_undoped_eV": 0.074, "change_eV": 0.007}, {"band": "conduction", "at": "0.94 of the way from Γ to M", "from_the_edge_when_undoped_eV": 0.304, "change_eV": 0.013}], "free_holes": {"with_the_dopant": {"fermi_level_below_the_valence_edge_eV": 0.188, "fermi_level_below_the_conduction_edge_eV": 1.603, "optical_mass_in_electron_masses": 0.481, "unscreened_plasma_energy_eV": 1.4}, "undoped_in_a_uniform_background": {"gap_change_eV": 0.013, "fermi_level_below_the_valence_edge_eV": 0.185, "absorption_edge's_rise_eV": 0.259, "optical_mass_in_electron_masses": 0.481, "unscreened_plasma_energy_eV": 1.4}, "undoped_with_rigid_bands": {"fermi_level_below_the_valence_edge_eV": 0.186, "absorption_edge's_rise_eV": 0.25, "optical_mass_in_electron_masses": 0.479, "optical_mass_by_axis": {"across c": 0.479, "along c": 0.478}, "unscreened_plasma_energy_eV": 1.4, "states_at_the_fermi_level_per_eV_cm3": 5.9e+21}, "rigid_bands'_change_with_spin_orbit_coupling": {"fermi_level's_depth_eV": 0.087, "optical_mass_percent": 24}}, "band_at_the_fermi_surface": {"slope_over_the_undoped_band's": 1.0, "at_each_pair_of_k_points": [1.0, 1.0, 0.99, 1.0], "with_only_the_seven_nearest_put_down_to_the_array": 0.99, "with_the_array's_own_slowing": 0.98, "weight_kept_percent": 98, "on_the_dopant_percent": 0.8, "mostly_in_its_shell": "p", "on_the_replaced_atom_when_undoped_percent": 0.5}, "scattering_potential_for_holes_eV_ang3": 9.0, "notes": ["It's given no absorption edge with the dopant, since the conduction band wasn't followed at that transition's k-point."]}, "TASK, a meta-GGA made for band gaps": {"k_mesh": "5×5×5, through Γ", "spin": "It was run without spin.", "outcome": "Each dopant gives 1 free hole to the host's valence band, or 6.8×10²⁰ cm⁻³.", "undoped_gap_eV": 1.996, "gap_change_eV": -0.04, "conduction_edge": {"shift_eV": 0.045, "weight_kept_percent": 100, "on_the_dopant_percent": 0.3}, "valence_edge": {"shift_eV": 0.086, "weight_kept_percent": 99, "on_the_dopant_percent": 0.6}, "next_valleys": [{"band": "conduction", "at": "Γ", "from_the_edge_when_undoped_eV": 0.16, "change_eV": 0.007}, {"band": "conduction", "at": "0.94 of the way from Γ to M", "from_the_edge_when_undoped_eV": 0.352, "change_eV": 0.014}], "free_holes": {"with_the_dopant": {"fermi_level_below_the_valence_edge_eV": 0.195, "fermi_level_below_the_conduction_edge_eV": 2.15, "optical_mass_in_electron_masses": 0.475, "unscreened_plasma_energy_eV": 1.41}, "undoped_in_a_uniform_background": {"gap_change_eV": 0.015, "fermi_level_below_the_valence_edge_eV": 0.192, "optical_mass_in_electron_masses": 0.475, "unscreened_plasma_energy_eV": 1.41}, "undoped_with_rigid_bands": {"fermi_level_below_the_valence_edge_eV": 0.192, "optical_mass_in_electron_masses": 0.473, "optical_mass_by_axis": {"across c": 0.475, "along c": 0.471}, "unscreened_plasma_energy_eV": 1.41, "states_at_the_fermi_level_per_eV_cm3": 5.7e+21}}, "band_at_the_fermi_surface": {"slope_over_the_undoped_band's": 1.0, "at_each_pair_of_k_points": [1.0, 1.0, 0.99, 1.0], "with_only_the_seven_nearest_put_down_to_the_array": 0.99, "with_the_array's_own_slowing": 0.98, "weight_kept_percent": 98, "on_the_dopant_percent": 0.8, "mostly_in_its_shell": "p", "on_the_replaced_atom_when_undoped_percent": 0.5}, "scattering_potential_for_holes_eV_ang3": 9.0}, "LAK, a meta-GGA made for gaps and bonding": {"k_mesh": "5×5×5, through Γ", "spin": "It was run without spin.", "outcome": "Each dopant gives 1 free hole to the host's valence band, or 6.8×10²⁰ cm⁻³.", "undoped_gap_eV": 1.811, "gap_change_eV": -0.041, "conduction_edge": {"shift_eV": 0.041, "weight_kept_percent": 100, "on_the_dopant_percent": 0.3}, "valence_edge": {"shift_eV": 0.082, "weight_kept_percent": 99, "on_the_dopant_percent": 0.8}, "next_valleys": [{"band": "conduction", "at": "Γ", "from_the_edge_when_undoped_eV": 0.143, "change_eV": 0.005}, {"band": "conduction", "at": "0.94 of the way from Γ to M", "from_the_edge_when_undoped_eV": 0.248, "change_eV": 0.015}], "free_holes": {"with_the_dopant": {"fermi_level_below_the_valence_edge_eV": 0.187, "fermi_level_below_the_conduction_edge_eV": 1.957, "optical_mass_in_electron_masses": 0.495, "unscreened_plasma_energy_eV": 1.38}, "undoped_in_a_uniform_background": {"gap_change_eV": 0.009, "fermi_level_below_the_valence_edge_eV": 0.185, "absorption_edge's_rise_eV": 0.216, "optical_mass_in_electron_masses": 0.495, "unscreened_plasma_energy_eV": 1.38}, "undoped_with_rigid_bands": {"fermi_level_below_the_valence_edge_eV": 0.185, "absorption_edge's_rise_eV": 0.211, "optical_mass_in_electron_masses": 0.493, "optical_mass_by_axis": {"across c": 0.493, "along c": 0.493}, "unscreened_plasma_energy_eV": 1.38, "states_at_the_fermi_level_per_eV_cm3": 5.9e+21}}, "band_at_the_fermi_surface": {"slope_over_the_undoped_band's": 1.0, "at_each_pair_of_k_points": [1.0, 1.0, 0.99, 1.0], "with_only_the_seven_nearest_put_down_to_the_array": 0.99, "with_the_array's_own_slowing": 0.98, "weight_kept_percent": 98, "on_the_dopant_percent": 1.0, "mostly_in_its_shell": "p", "on_the_replaced_atom_when_undoped_percent": 0.5}, "scattering_potential_for_holes_eV_ang3": 10.0, "notes": ["It's given no absorption edge with the dopant, since the conduction band wasn't followed at that transition's k-point."]}, "agreement": "The methods agree on the number of free carriers. At the undoped lattice the gap narrows in HSE06, r²SCAN, TASK and LAK. Against the rigid bands', the optical mass changes by no more than 8% in HSE06, r²SCAN, TASK and LAK."}, "run_times": ["PBEsol relaxation of a doped cell in VASP, 6 runs (64 atoms): 176 to 467 s each on 8 vCPUs (AMD EPYC).", "r²SCAN relaxation of a doped cell in VASP, 2 runs (64 atoms): 1,457 to 2,703 s each on 32 vCPUs (Intel Xeon).", "r²SCAN bands of the doped cell in VASP (64 atoms): 1,607 s on 32 vCPUs (Intel Xeon).", "r²SCAN stress of the doped cell in VASP (64 atoms): 1,525 s on 32 vCPUs (AMD EPYC).", "r²SCAN stress of the undoped cell in VASP (64 atoms): 1,414 s on 32 vCPUs (AMD EPYC).", "r²SCAN bands of the undoped cell in VASP (64 atoms): 2,496 s on 32 vCPUs (Intel Xeon).", "r²SCAN bands of the undoped cell with carriers in a uniform background in VASP (64 atoms): 1,301 s on 32 vCPUs (AMD EPYC).", "TASK bands of the doped cell in VASP (64 atoms): 1,417 s on 32 vCPUs (AMD EPYC).", "TASK bands of the undoped cell in VASP (64 atoms): 1,316 s on 32 vCPUs (AMD EPYC).", "TASK bands of the undoped cell with carriers in a uniform background in VASP (64 atoms): 1,671 s on 32 vCPUs (AMD EPYC).", "LAK bands of the doped cell in VASP (64 atoms): 1,449 s on 32 vCPUs (AMD EPYC).", "LAK bands of the undoped cell in VASP (64 atoms): 1,797 s on 32 vCPUs (AMD EPYC).", "LAK bands of the undoped cell with carriers in a uniform background in VASP (64 atoms): 1,262 s on 32 vCPUs (Intel Xeon).", "HSE06 bands of the doped cell in VASP (64 atoms): 6,731 s on 32 vCPUs (AMD EPYC).", "HSE06 bands of the undoped cell in VASP (64 atoms): 8,037 s on 32 vCPUs (Intel Xeon).", "HSE06 bands of the undoped cell with carriers in a uniform background in VASP (64 atoms): 7,424 s on 32 vCPUs (Intel Xeon)."]}